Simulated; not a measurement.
{"formula": "Hf2CrAl", "space_group": "P4/mmm", "property": "optical response and colour of a metal", "method": {"name": "r²SCAN", "program": "dft", "known_error": "In our tests on 21 metals, its reflectance near 633 nm missed the measured one by 4 percentage points in the median, but by 19 to 28 in copper, TiN and AuAl₂, and in an earlier test by 38 in VN."}, "notes": ["The spectrum is that of independent particles, without local fields or spin–orbit coupling. The free electrons' damping isn't calculated, but taken as 0.1 eV. The transitions between bands are smeared by 0.1 eV, and their lifetimes, which would smooth peaks and dips, are left out.", "A reflectance is a flat surface's at normal incidence, and the colour is that of its mirror reflection in daylight. They and ε are means over polarisations. The film is free-standing and has that mean ε, and the sunlight is AM1.5G. The sphere is far smaller than the wavelength, and a value for a range is a mean over photon energy.", "These are the figures of the magnetic order that is given, and can change much with that order. The plasma energy and colour can be far off if the moments are false.", "The lowest plasmon is taken as the first energy at which ε₁ rises through zero with an ε₂ under 2, or under 5 if that zero is sharp. The strongest peak of energy loss can lie far higher. Over 8 eV ε₁ often grazes zero, so the plasmon can be many eV wide, and another zero could have counted. Its energy hasn't been tested against measurement.", "The remaining notes are on the crystal's structure and ground state.", "r²SCAN puts the magnetic metals Cr, Fe and Co too low in energy beside many of their compounds, so one that has been made can seem unstable, most of all where that element is among its competing phases.", "r²SCAN can give a metal moments that are too large, or that the real one lacks, and can choose the wrong order."], "caution": "The crystal's structure or ground state is in some doubt; see the notes after the results.", "values": {"unscreened_plasma_energy_of_free_electrons_eV": 3.49, "least_unscreened_plasma_energy_over_polarisations_eV": 2.93, "polarisation_of_plasmon_and_onset": "across c", "lowest_plasmon_eV": 17.43, "interband_onset_eV": null, "reflectance_percent": {"450 nm": 58, "550 nm": 53, "633 nm": 52, "650 nm": 52}, "permittivity_at_633_nm": {"ε1": 15, "ε2": 25}, "interband_ε2": {"0.5 eV": 22, "0.75 eV": 17, "1 eV": 16, "1.25 eV": 20, "1.5 eV": 22, "2 eV": 25, "3 eV": 27, "5 eV": 9.5}, "colour_CIELAB": {"L*": 78, "a*": 1, "b*": -4, "C*": 4}, "sunlight_absorbed_by_an_opaque_piece_percent": 47, "daylight_through_a_10_nm_film_percent": 16, "width_of_hyperbolic_range_eV": 0.0, "absorption_of_a_small_sphere_in_water_um2_per_um3": {"400 to 700 nm": 7.9, "700 to 1350 nm": 3.5}, "mean_interband_ε2_from_800_to_2500_nm": 19}, "structure": {"cell": {"a": 3.295, "c": 6.505}, "sites": [["Hf", "2g", 0, 0, 0.2329], ["Cr", "1c", 0.5, 0.5, 0], ["Al", "1d", 0.5, 0.5, 0.5]], "relaxed_in": "r²SCAN", "starting_structure": "a calculated one from the Alexandria database"}, "ground_state": {"method": "r²SCAN", "program": "dft", "energy_above_hull_meV_per_atom": 121, "magnetic_order": "ferromagnetic", "kind_of_order_is_decided_in_this_method": false}, "notes_on_the_results": {"notes": ["The free electrons' plasma energy is 3.49 eV (3.7 across c and 2.9 along c). The plasmon is given for light polarised across c, where the crystal conducts best. That polarisation's ε₁ first rises through zero at 0.72 eV, but with an ε₂ of 24 that is too damped to count as a plasmon. The lowest zero that is sharp, or has little loss, is the plasmon at 17.43 eV.", "Up to 8 eV, the mean ε₂ of the transitions between bands has a local peak of 30 at 2.7 eV. For light polarised across c, the ε₂ of the transitions between bands is already over 1 at 0.3 eV, the lowest energy that is looked at, so no onset is given. A clear window, in which it stays under 1 just above the plasmon, is looked for only where the plasmon lies under 5 eV.", "At 633 nm, depending on the polarisation, it reflects 53% across c and 51% along c, a contrast of 2 points.", "The absorption of a small sphere of it in water has no strong, clear peak between 0.5 and 5 eV, but rises to 56 μm² per μm³ by 5 eV. The sphere's plasmon needs ε₁ near −3.5 and a small ε₂.", "From 0.57 eV to 0.72 eV, ε₁ is negative for one polarisation and positive for another, and that is the widest of several such stretches. But to count as hyperbolic it has to be larger in size than ε₂ in both, and no such range is 0.05 eV wide. Within that stretch it comes nearest at 0.63 eV, where ε is −6.7 + 28i across c and 4.3 + 18i along c.", "The remaining notes are on the crystal's structure and ground state.", "The magnetic order is undecided, since the lowest states are too close to rank with confidence."]}, "run_times": {"this_property": ["r²SCAN single point with independent-particle optics (4 atoms, 3,072 k-points, 1,536-point k-mesh for the optics, 72 bands, k·p interpolation between the k-points, spin-polarised): 3.6 min on 4 vCPUs (Intel Xeon)."]}}